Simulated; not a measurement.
{"formula": "Rb2SrNpTe4", "space_group": "P2/m", "property": "magnetic ground state among collinear orders", "method": {"name": "r²SCAN+rVV10", "program": "dft", "known_error": "On compounds of Ce, Yb and the actinides in our tests, it told rightly whether a magnet has a net moment or is an antiferromagnet in 29 of 41, and gave moments to 30 of 43 that have no magnetic order."}, "notes": ["The moments are spins alone, and a site's is that within a sphere whose radius is about 0.4 of its atom's shortest bond.", "A label such as Te1 counts that element's sites, in the structure's order.", "The values with spin–orbit coupling rest on a further run, with no atom moved and the spins started along c. All the others leave it out. A small change in an actinide's spin doesn't show that the coupling matters little.", "A partly filled 5f shell has several states in r²SCAN, and a calculation can end in one that is up to 0.1 eV per atom above the lowest, with another gap and another ranking of the magnetic orders.", "The moments on neptunium are the spins alone, without the orbital moment, which opposes the spin and is usually as large or larger. The real moments on neptunium, and their order, may be quite different, or they may vanish."], "caution": "Some of these results are doubtful; see the notes after them.", "structure": {"cell": {"a": 8.182, "b": 4.633, "c": 8.732, "beta": 107.2}, "sites": [["Rb", "1a", 0, 0, 0], ["Rb", "1e", 0.5, 0.5, 0], ["Sr", "1f", 0, 0.5, 0.5], ["Np", "1g", 0.5, 0, 0.5], ["Te", "2m", 0.2588, 0, 0.7069], ["Te", "2n", 0.2823, 0.5, 0.2983]], "relaxed_in": "r²SCAN+rVV10", "starting_structure": "a calculated one from the Alexandria database"}, "values": {"magnetic_order": "antiferromagnetic", "kind_of_order_is_decided_in_this_method": true, "net_moment_μB_per_formula_unit": 0.0, "site_moments_μB": {"Np": [3.3, -3.3], "Te1": [0.08, -0.08], "Te2": [0.08, -0.08]}, "with_spin_orbit": {"sizes_of_spin_moments_μB": {"Np": 3.12}}, "without_it_on_the_same_k_points": {"sizes_of_spin_moments_μB": {"Np": 3.3}}, "list_of_orders": [{"order": "the ground state's order (spins opposed in none of the Np–Np pairs at 4.63 Å, none at 8.18 Å and all at 8.73 Å)", "energy_meV_per_magnetic_atom": -1.4}, {"order": "parallel spins", "energy_meV_per_magnetic_atom": 0}, {"order": "spins opposed in none of the Np–Np pairs at 4.63 Å, all at 8.18 Å and all at 8.73 Å", "energy_meV_per_magnetic_atom": 0.1}, {"order": "spins opposed in none of the Np–Np pairs at 4.63 Å, all at 8.18 Å and none at 8.73 Å", "energy_meV_per_magnetic_atom": 0.4}, {"order": "spins opposed in all of the Np–Np pairs at 4.63 Å, all at 8.18 Å and none at 8.73 Å", "energy_meV_per_magnetic_atom": 4.7}]}, "ground_state": {"method": "r²SCAN+rVV10", "program": "dft", "energy_above_hull_meV_per_atom": 48}, "notes_on_the_results": {"notes": ["By their coarse meshes of k-points, the list's energies can be several meV off.", "Spins are parallel out to 8.18 Å, and opposed in all of the Np–Np pairs at 8.73 Å and in none at 9.27 Å. The spins form alternating (001) layers, 8.3 Å apart.", "This is the lowest state found from nine collinear starts. The list's distances and energies, per Np, are from rougher runs with fewer k-points, on the structure relaxed from parallel spins. With the full k-points, and relaxed only where that promised a gain, this state lies 1.2 meV per Np below parallel spins. Relaxing this order promised next to no gain, so its structure is the one to which the parallel start relaxed. The list leaves out further states, from +4.8 up.", "In r²SCAN+rVV10, a gap as narrow as this crystal's is often half the real one, or less."]}}